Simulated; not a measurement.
{"formula": "MgHfF6", "space_group": "Fm-3m", "property": "Bader charges", "method": {"name": "r²SCAN, with Bader's analysis of the density", "program": "our DFT code", "known_error": "In our tests on over 100 crystals, our DFT code's and VASP's mean charges of an element differed by 0.01 e in the median, and by about 0.3 e at most, in perchlorates, where our DFT code's match a calculation with all the electrons."}, "notes": ["A Bader charge is not an oxidation state: in a salt it's usually smaller, and in an alloy it also counts how the atoms share the space.", "Our own script averages the atoms' charges, and gives any maximum of the density on a bond between two like atoms of a non-metal or metalloid to those atoms.", "The values leave out spin–orbit coupling.", "The remaining notes are on the crystal's structure and ground state.", "The gap of a halide in r²SCAN is typically 25 to 35% too narrow, by our tests."], "structure": {"cell": {"a": 7.952}, "sites": [["Mg", "4a", 0, 0, 0], ["Hf", "4b", 0.5, 0.5, 0.5], ["F", "24e", 0.2486, 0, 0]], "relaxed_in": "r²SCAN", "starting_structure": "a calculated one, made by putting other elements into a structure from the Materials Project or the Crystallography Open Database and relaxing it with the learned potential PET-OMat"}, "values": {"mean_charges_e": {"Mg": 1.81, "Hf": 2.95, "F": -0.79}, "mean_basin_volumes_Å3": {"Mg": 4.5, "Hf": 9.7, "F": 16.6}}, "ground_state": {"method": "r²SCAN", "program": "our DFT code", "energy_above_hull_meV_per_atom": 0, "magnetic_order": "none"}, "notes_on_the_results": {"notes": ["The basins leave out 10% of the cell, where the density is under 0.001 electrons per bohr³."]}, "run_times": {"this_property": ["Our DFT code, r²SCAN single point with Bader charges (8 atoms, 7×7×7 k-mesh): 5 s on 4 vCPUs (AMD EPYC)."]}}